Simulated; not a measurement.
{"formula": "Ni2CoGe", "space_group": "P4/mmm", "property": "optical response and colour of a metal", "method": {"name": "r²SCAN", "program": "dft", "known_error": "In our tests on 21 metals, its reflectance near 633 nm missed the measured one by 4 percentage points in the median, but by 19 to 28 in copper, TiN and AuAl₂, and in an earlier test by 38 in VN."}, "notes": ["The spectrum is that of independent particles, without local fields or spin–orbit coupling. The free electrons' damping isn't calculated, but taken as 0.1 eV. The transitions between bands are smeared by 0.1 eV, and their lifetimes, which would smooth peaks and dips, are left out.", "A reflectance is a flat surface's at normal incidence, and the colour is that of its mirror reflection in daylight. They and ε are means over polarisations. The film is free-standing and has that mean ε, and the sunlight is AM1.5G. The sphere is far smaller than the wavelength, and a value for a range is a mean over photon energy.", "These are the figures of the magnetic order that is given, and can change much with that order. The plasma energy and colour can be far off if the moments are false. Its magnetic order, with its orbitals, has less symmetry than the structure, and so adds to any difference between polarisations. Domains, or warmth, would average that part out.", "The lowest plasmon is taken as the first energy at which ε₁ rises through zero with an ε₂ under 2, or under 5 if that zero is sharp. The strongest peak of energy loss can lie far higher. Over 8 eV ε₁ often grazes zero, so the plasmon can be many eV wide, and another zero could have counted. Its energy hasn't been tested against measurement.", "The remaining notes are on the crystal's structure and ground state.", "r²SCAN puts the magnetic metals Cr, Fe and Co too low in energy beside many of their compounds, so one that has been made can seem unstable, most of all where that element is among its competing phases.", "r²SCAN can give a metal moments that are too large, or that the real one lacks, and can choose the wrong order."], "caution": "The crystal's structure or ground state is in some doubt; see the notes after the results.", "structure": {"cell": {"a": 3.558, "c": 3.561}, "sites": [["Ni", "2e", 0, 0.5, 0.5], ["Co", "1a", 0, 0, 0], ["Ge", "1c", 0.5, 0.5, 0]], "relaxed_in": "r²SCAN", "starting_structure": "a calculated one from the Alexandria database"}, "values": {"unscreened_plasma_energy_of_free_electrons_eV": 3.15, "polarisation_of_plasmon_and_onset": "along c", "lowest_plasmon_eV": 18.39, "interband_onset_eV": null, "reflectance_percent": {"450 nm": 60, "550 nm": 65, "633 nm": 67, "650 nm": 67}, "permittivity_at_633_nm": {"ε1": -10, "ε2": 32}, "interband_ε2": {"0.5 eV": 34, "0.75 eV": 45, "1 eV": 48, "1.25 eV": 52, "1.5 eV": 45, "2 eV": 30, "3 eV": 12, "5 eV": 9.1}, "plasmonic_quality_−ε1/ε2_at_633_nm": 0.31, "colour_CIELAB": {"L*": 84, "a*": 0, "b*": 4, "C*": 4}, "sunlight_absorbed_by_an_opaque_piece_percent": 36, "daylight_through_a_10_nm_film_percent": 17, "width_of_hyperbolic_range_eV": null, "absorption_of_a_small_sphere_in_water_um2_per_um3": {"400 to 700 nm": 14, "700 to 1350 nm": 2.8}, "mean_interband_ε2_from_800_to_2500_nm": 46}, "ground_state": {"method": "r²SCAN", "program": "dft", "energy_above_hull_meV_per_atom": 69, "magnetic_order": "antiferromagnetic"}, "notes_on_the_results": {"notes": ["The free electrons' plasma energy is 3.15 eV (2.4 across c and 4.3 along c). The plasmon is given for light polarised along c, where the crystal conducts best. That polarisation's ε₁ first rises through zero at 0.64 eV, but with an ε₂ of 19 that is too damped to count as a plasmon. The lowest zero that is sharp, or has little loss, is the plasmon at 18.39 eV.", "Up to 8 eV, the mean ε₂ of the transitions between bands has local peaks of 53 at 1.2 eV and 9.7 at 5.2 eV. For light polarised along c, the ε₂ of the transitions between bands is already over 1 at 0.3 eV, the lowest energy that is looked at, so no onset is given. A clear window, in which it stays under 1 just above the plasmon, is looked for only where the plasmon lies under 5 eV.", "At 633 nm, depending on the polarisation, it reflects 66% across c and 69% along c, a contrast of 4 points by the unrounded values.", "Between 0.5 and 5 eV, a small sphere of it in water absorbs with its most prominent peak at 3.77 eV, where its cross-section for each volume is 50 μm² per μm³ and ε is −2.2 + 7.0i for the polarisation that absorbs most. The sphere's plasmon needs ε₁ near −3.5 and a small ε₂.", "From 1.32 eV to 1.78 eV, ε₁ is negative for one polarisation and positive for another, and that is the widest of several such stretches. But to count as hyperbolic it has to be larger in size than ε₂ in both, and no such range is 0.05 eV wide. Within that stretch it comes nearest at 1.56 eV, where ε is −7.3 + 43i across c and 17 + 45i along c.", "The order of its spins splits polarisations that the structure makes alike, so its contrast between polarisations and any hyperbolic range may owe something to that order, and aren't given as values.", "The remaining notes are on the crystal's structure and ground state.", "In its magnetic order, a distortion strains the crystal by up to 2.7%, which is averaged out in the structure that is given."]}, "run_times": {"this_property": ["r²SCAN single point with independent-particle optics (8 atoms, 2,352 k-points, 1,176-point k-mesh for the optics, 128 bands, k·p interpolation between the k-points, spin-polarised): 2.1 min on 16 vCPUs (AMD EPYC)."]}}